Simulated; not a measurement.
{"formula": "LaCuFeO4(O2)", "space_group": "P1", "property": "Bader charges", "method": {"name": "r²SCAN+U (U = 2.5 eV on Fe), with Bader's analysis of the density", "program": "our DFT code", "known_error": "In our tests on over 100 crystals, our DFT code's and VASP's mean charges of an element differed by 0.01 e in the median, and by about 0.3 e at most, in perchlorates, where our DFT code's match a calculation with all the electrons."}, "notes": ["Sites are numbered by element in the order of the structure's list, and are given only where an element's atoms differ by 0.05 e or more.", "A Bader charge is not an oxidation state: in a salt it's usually smaller, and in an alloy it also counts how the atoms share the space.", "Our own script averages the atoms' charges, and gives any maximum of the density on a bond between two like atoms of a non-metal or metalloid to those atoms.", "The remaining notes are on the crystal's structure and ground state.", "r²SCAN binds monovalent Cu in oxides too weakly against divalent Cu and the metal, by about 0.1 eV for each Cu atom in our test against measurement. So it makes Cu₂O unstable against CuO and Cu, though the real one is stable.", "In our tests on oxides, the gap in r²SCAN with a U missed measured ones by 0.5 eV on average, and was about as often too wide as too narrow.", "r²SCAN+U can choose the wrong magnetic order, or give one to a crystal that really has none."], "values": {"mean_charges_e": {"La": 2.19, "Cu": 1.25, "Fe": 1.86, "O": -0.88}, "charges_of_unlike_sites_e": {"O1": -0.35, "O2": -1.11, "O3": -0.29, "O4": -1.26, "O5": -1.15, "O6": -1.15}, "mean_basin_volumes_Å3": {"La": 19.2, "Cu": 10.7, "Fe": 8.8, "O": 14.3}}, "structure": {"cell": {"a": 4.101, "b": 5.106, "c": 6.505, "alpha": 77.55, "beta": 76.06, "gamma": 72.42}, "sites": [["La", "1a", 0, 0, 0], ["Cu", "1a", 0.253, 0.1519, 0.4839], ["Fe", "1a", 0.7634, 0.7306, 0.6416], ["O", "1a", 0.2009, 0.428, 0.1009], ["O", "1a", 0.2183, 0.817, 0.6407], ["O", "1a", 0.2542, 0.4716, 0.2793], ["O", "1a", 0.5972, 0.8385, 0.9168], ["O", "1a", 0.6989, 0.9769, 0.3704], ["O", "1a", 0.9053, 0.3426, 0.6747]], "relaxed_in": "r²SCAN+U (U = 2.5 eV on Fe)", "starting_structure": "a calculated one from the Alexandria database"}, "ground_state": {"method": "r²SCAN+U", "program": "our DFT code", "energy_above_hull_meV_per_atom": 159, "magnetic_order": "antiferromagnetic"}, "run_times": {"this_property": ["Our DFT code, r²SCAN+U single point with Bader charges (18 atoms, 168 k-points, spin-polarised): 58 s on 16 vCPUs (AMD EPYC)."]}}